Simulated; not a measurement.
{"material": "amorphous Si₇₇Ca₂₃ oxynitride with 18% N", "nominal_atomic_percent": {"Ca": 8.77, "N": 11.14, "O": 50.75, "Si": 29.35}, "how_its_cells_were_made": "The learned potential PET-MAD-S 1.6 cooled 6 melts of about 101 atoms (starting temperature 3900 to 4400 K) at 85 to 96 K/ps, with its pressure corrected to DFT's, to 45% of their starting temperature, and then to 300 K in a few ps. VASP, in r²SCAN+rVV10 without spin, then relaxed each glass's atoms and volume at 0 K. Springs kept the hot anions from pairing. So fast a quench leaves more disorder than a real glass has, and the composition may really crystallise or unmix.", "cell": "Number 1 of 6. One cell's values scatter about the glass's.", "atoms_in_the_cell": {"Ca": 9, "N": 12, "O": 53, "Si": 31}, "structure": {"method": "A learned potential's quench, last relaxed in r²SCAN+rVV10 by our DFT code.", "cubic_cell_side_angstrom": 11.1, "positions_angstrom": {"Ca": [[10.51, 5.61, 5.23], [4.78, 4.33, 4.33], [7.26, 2.24, 0.74], [7.01, 1.16, 4.69], [5.86, 10.88, 8.02], [4.3, 7.49, 7.31], [10.78, 10.53, 1.32], [1.42, 8.59, 3.89], [1.99, 0.17, 6.42]], "N": [[1.61, 2.41, 6.4], [8.25, 7.28, 8.84], [7.28, 8.08, 3.95], [8.48, 2.62, 3.29], [3.49, 10.6, 1.71], [6.86, 4.34, 1.98], [5.0, 0.08, 3.71], [10.92, 10.21, 6.26], [0.28, 6.07, 1.54], [8.93, 5.41, 6.85], [8.91, 0.37, 0.29], [9.13, 10.18, 8.82]], "O": [[2.98, 6.25, 0.69], [9.35, 5.12, 3.19], [1.9, 3.26, 1.08], [4.01, 10.2, 6.59], [2.96, 0.97, 9.36], [8.22, 8.51, 6.48], [10.67, 6.2, 8.88], [3.97, 8.54, 11.06], [1.34, 7.36, 10.37], [10.22, 1.18, 4.66], [6.07, 8.68, 8.07], [0.1, 3.4, 4.22], [10.52, 3.38, 11.04], [7.5, 9.16, 10.78], [4.02, 6.59, 9.23], [8.58, 9.58, 2.04], [6.41, 11.06, 1.34], [0.07, 3.51, 8.43], [3.91, 1.93, 2.27], [5.52, 8.82, 2.17], [6.99, 0.82, 9.72], [3.87, 5.85, 5.82], [2.61, 3.52, 8.74], [9.96, 7.6, 3.42], [6.26, 10.07, 5.55], [0.81, 1.2, 11.0], [2.87, 10.37, 4.36], [1.81, 8.41, 1.57], [10.04, 8.3, 10.53], [6.51, 6.54, 6.67], [4.25, 4.38, 1.85], [6.5, 4.06, 7.19], [8.63, 10.33, 4.66], [7.24, 4.73, 4.72], [4.59, 8.4, 4.59], [1.41, 6.64, 4.88], [5.17, 2.54, 5.5], [8.55, 6.97, 1.6], [5.32, 6.34, 3.02], [9.39, 1.85, 9.16], [2.13, 1.56, 3.9], [4.16, 2.81, 10.81], [11.04, 10.16, 3.49], [6.98, 1.41, 6.89], [0.66, 0.04, 8.58], [1.43, 5.03, 6.81], [0.25, 8.63, 8.29], [2.47, 4.19, 4.5], [4.89, 2.24, 8.24], [5.49, 6.27, 0.35], [10.9, 1.89, 2.12], [1.8, 10.05, 10.72], [8.86, 4.48, 9.41]], "Si": [[8.51, 8.12, 2.77], [2.84, 9.4, 0.71], [7.37, 5.14, 6.34], [3.68, 2.46, 9.28], [5.65, 7.85, 3.47], [9.99, 3.31, 9.48], [10.64, 10.06, 7.89], [1.44, 3.57, 7.58], [7.94, 4.22, 3.25], [5.58, 5.36, 1.67], [3.33, 0.59, 3.22], [3.52, 3.08, 1.22], [4.12, 6.89, 10.76], [1.57, 0.31, 9.87], [5.89, 2.58, 6.94], [7.24, 7.74, 7.55], [5.15, 10.4, 2.17], [9.15, 5.82, 8.47], [7.8, 10.32, 0.78], [2.35, 5.52, 5.52], [7.58, 9.23, 5.2], [8.58, 0.54, 9.69], [4.52, 10.05, 5.04], [10.11, 2.33, 3.54], [1.5, 6.87, 0.82], [1.58, 2.82, 4.79], [8.66, 8.7, 9.72], [10.26, 10.67, 4.81], [9.95, 6.32, 2.23], [0.49, 2.54, 0.79], [0.05, 7.6, 9.51]]}}, "density": {"method": "The volume that VASP's r²SCAN+rVV10 gave after the learned potential's quench.", "known_error": "It was 4% from the measured density (root mean square) in 45 oxide glasses and dense films.", "g_per_cm3": 2.73}, "thermal_conductivity": {"method": "Calculated by the harmonic theory of Allen and Feldman, in r²SCAN+rVV10 without spin, by our plane-wave PAW DFT code. That relaxed the cell's atoms again at its volume, to 0.003 eV/Å, and found its force constants by perturbation theory, at 500 eV and Γ. They were interpolated to 4×4×4 wavevectors, with the long-ranged forces of the Born charges. A mode's diffusivity sums its couplings to the others by the heat flux, and we gave that sum's delta function a Gaussian's standard deviation of 1.4 meV, which is four spacings of the lower half of the modes. The modes have Bose–Einstein statistics, and the structure is frozen at every temperature. Anharmonicity, the long free paths of sound waves, any electrons' heat and a film's interfaces are left out.", "known_error": "It usually reads low, and it failed its check on films. For about 55 bulk oxide glasses at room temperature, it gave a median 0.8 of the measured value, and 0.65 to 1.1 for eight in ten. About a quarter of those were measured as diffusivities, which we multiplied by our own heat capacities. For 19 oxide and nitride films the median was 0.8 too, but that range was 0.5 to 1.6, and it predicted the changes between one laboratory's films no better than assuming none. In–Zn and In–Ga–Zn oxides read 0.45 to 0.75, and no oxide of Hf or Zr could be checked. Other temperatures are nearly unchecked, and the cold values can be much lower still, as Si₃N₄'s was at 100 K.", "at_300_k_w_per_m_k": 0.94, "along_x_y_and_z_at_300_k_w_per_m_k": [0.862, 0.983, 0.977], "by_temperature_w_per_m_k": {"100 K": 0.445, "150 K": 0.635, "200 K": 0.77, "250 K": 0.868, "300 K": 0.94, "400 K": 1.04, "500 K": 1.1, "600 K": 1.14}}, "dielectric_response": {"method": "Perturbation theory in r²SCAN+rVV10 by our DFT code, on a shifted 2×2×2 mesh, with the ions' part from the harmonic modes at Γ. One soft mode can dominate that part in a cell.", "known_error": "These weren't themselves checked against measurements. In 356 oxide cells both constants were a median 2% above those of a method in VASP, whose static constant erred by about 25% against measured oxides. That one was 1.6 to 1.8 times too high for five of nine films with much La or Zr, and only 0.4 to 0.6 of the four highest measured constants, those of Nb₂O₅, SrTa₂O₆, LaLuO₃ and a bismuth borate.", "electronic_dielectric_constant": 2.74, "static_dielectric_constant": 7.52, "mean_born_charges_e": {"Ca": 2.36, "N": -2.08, "O": -1.78, "Si": 3.17}}, "run_times": ["r²SCAN+rVV10 relaxation, perturbation theory with a field and Allen–Feldman sums in our DFT code (105 atoms): 379 s on 16 vCPUs (AMD EPYC)."]}